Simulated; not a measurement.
{"formula": "Fe2Ni5Rh5", "space_group": "C2/m", "property": "relaxed structure and formation energy", "method": {"name": "r²SCAN", "program": "dft", "known_error": "On magnetic metals in our tests, it missed measured formation enthalpies by 0.08 eV per atom and volumes by 2% on average. Its competing phases and elements may have used any of our builds. Put on one zero, their energies agreed within 0.13 meV per atom in nine of ten, but about one magnetic run in fifty ended in another state."}, "notes": ["A learned potential took the relaxation's first steps, and DFT finished it. No distortion of lower symmetry was looked for, except any that an order of spins or orbitals brings, so the crystal may be unstable against one.", "The hull is built from a list of measured and predicted phases of these elements, in the same method. Most of those were relaxed by a learned potential and then loosely by DFT, which in a few left the potential's cell as it was.", "In our tests the cohesive energies of 22 transition metals missed by 0.4 eV per atom on average, and a compound carries its elements' errors in proportion.", "The states at the Fermi level are averaged over about 0.1 eV.", "A label such as Ni1 counts that element's sites, in the structure's order.", "The formation energy is relative to ferromagnetic bcc Fe, ferromagnetic fcc Ni and fcc Rh.", "Our list of phases has no other structure of this formula, so none was compared.", "r²SCAN puts the magnetic metals Cr, Fe and Co too low in energy beside many of their compounds, so one that has been made can seem unstable, most of all where that element is among its competing phases. In our tests, the formation energies of CoSb, Co₂P, Zr₂Co, HfCo₂, FeGe, FeSi and Cr₃Si lay about 0.1 to 0.2 eV per atom above measured ones, but those of Pt's alloys with Cr or Fe (CrPt₃, FePt, FePt₃ and Fe₃Pt) lay about as far below.", "The calculation leaves out spin–orbit coupling, which is strong on Rh, and can change or remove the moments, and with them the order and any gap.", "r²SCAN can give a metal moments that are too large, or that the real one lacks, and can choose the wrong order."], "structure": {"cell": {"a": 11.191, "b": 3.689, "c": 8.107, "beta": 117.08}, "sites": [["Fe", "4i", 0.3405, 0, 0.0037], ["Ni", "2a", 0, 0, 0], ["Ni", "4i", 0.0809, 0, 0.7514], ["Ni", "4i", 0.1645, 0, 0.5003], ["Rh", "2d", 0, 0.5, 0.5], ["Rh", "4i", 0.2504, 0, 0.2409], ["Rh", "4i", 0.4167, 0, 0.749]], "relaxed_in": "r²SCAN", "before_relaxation": {"source": "a calculated one from the Alexandria database", "space_group": "C2/m", "cell": {"a": 11.228, "b": 3.689, "c": 8.223, "beta": 116.94}, "sites": [["Fe", "4i", 0.339, 0, 0.0042], ["Ni", "2a", 0, 0, 0], ["Ni", "4i", 0.0843, 0, 0.7549], ["Ni", "4i", 0.165, 0, 0.4988], ["Rh", "2d", 0, 0.5, 0.5], ["Rh", "4i", 0.2496, 0, 0.2427], ["Rh", "4i", 0.4171, 0, 0.7502]]}}, "values": {"formation_energy_eV_per_atom": -0.037, "energy_above_hull_meV_per_atom": 53, "cohesive_energy_eV_per_atom": 5.02, "band_gap_eV": 0.0, "states_at_fermi_level_per_eV_per_atom": 0.8, "unenhanced_sommerfeld_coefficient_mJ_per_K2_per_mol_of_atoms": 1.88, "density_g_per_cm3": 10.25, "volume_Å3_per_atom": 12.42, "magnetic_order": "ferromagnetic", "kind_of_order_is_decided_in_this_method": true, "net_moment_μB_per_formula_unit": 14.57, "dimensions_of_bonding": 3, "is_polar": false, "nearest_neighbours_Å": {"Fe–Rh": 2.54, "Fe–Ni": 2.55, "Ni–Ni": 2.56, "Rh–Rh": 2.58}, "neighbours": {"Fe": "5 Rh at 2.54 to 2.57 Å, 5 Ni (2 at 2.55, 2 at 2.58 and 1 at 2.69 Å) and 2 Fe at 2.72 Å [cuboctahedron]", "Ni1": "2 Ni at 2.56 Å, 4 Fe at 2.58 Å and 6 Rh at 2.59 Å [cuboctahedron]", "Ni2": "3 Fe (2 at 2.55 and 1 at 2.69 Å), 3 Ni (1 at 2.56, 1 at 2.57 and 1 at 2.60 Å) and 6 Rh (2 at 2.59, 2 at 2.60 and 2 at 2.62 Å) [cuboctahedron]", "Ni3": "4 Ni (1 at 2.57, 1 at 2.60 and 2 at 2.66 Å) and 8 Rh at 2.58 to 2.68 Å [cuboctahedron]", "Rh1": "4 Rh (2 at 2.58 and 2 at 2.62 Å) and 8 Ni (4 at 2.59 and 4 at 2.60 Å) [cuboctahedron]", "Rh2": "3 Fe (1 at 2.55 and 2 at 2.56 Å), 6 Ni (1 at 2.59, 4 at 2.62 and 1 at 2.68 Å) and 3 Rh (1 at 2.62 and 2 at 2.65 Å) [cuboctahedron]", "Rh3": "2 Fe at 2.54 and 2.57 Å, 7 Ni at 2.58 to 2.62 Å and 3 Rh (1 at 2.58 and 2 at 2.65 Å) [cuboctahedron]"}, "lowest_mixture_of_other_formulas": [{"formula": "Fe2Ni5Rh", "space_group": "Pbam", "share_of_atoms": 0.667, "formation_energy_eV_per_atom": -0.136, "structure_is_from": "Alexandria"}, {"formula": "Rh", "share_of_atoms": 0.333}], "energy_above_that_mixture_meV_per_atom": 53}, "run_times": {"relaxation_and_ground_state": ["The learned potential PET-OMat, first guess at the structure, which DFT may not use (12 atoms): 10 s on 4 vCPUs (AMD EPYC).", "r²SCAN single point, 2 runs (12 atoms): 25 s (240 k-points, light settings) and 37 s (81 k-points, spin-polarised) on 4 vCPUs (Intel Xeon).", "r²SCAN single point, 16 runs (spin-polarised): from 8 s (12 atoms, 240 k-points, light settings) to 2.3 min (24 atoms, 120 k-points, light settings) on 16 vCPUs, summing to 14 min.", "r²SCAN relaxation, 3 runs (spin-polarised): from 45 s (24 atoms, 144 k-points, 5 steps) to 3.2 min (24 atoms, 144 k-points, 6 steps) on 16 vCPUs, summing to 4.7 min.", "r²SCAN single point, 2 runs (spin-polarised, light settings): 56 s (24 atoms, 120 k-points) and 4.3 min (12 atoms, 240 k-points) on 16 vCPUs.", "r²SCAN single point with band energies, 2 runs (12 atoms, 735 k-points, bands at 212 k-points, spin-polarised): 67 to 86 s each on 16 vCPUs (Intel Xeon).", "Together these used 7.1 vCPU-hours."]}}